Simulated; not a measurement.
{"material": "HfO2 with Gd on 12.5% of the cation sites and F on 6.25% of the anion sites, stress-free", "series": ["Fluorite oxides with 4 Gd on cation sites and 4 F on anion sites, in a cell of 32 formula units, stress-free: the host changes", "HfO2 with 4 X on cation sites and 4 F on anion sites, in a cell of 32 formula units, stress-free: the element X changes", "HfO2 with n Gd on cation sites and n F on anion sites, in a cell of 32 formula units, stress-free: the number n changes"], "method": "Plane-wave PAW DFT in our DFT code, with static nuclei, in a neutral periodic cell of 32 formula units, Hf28Gd4O60F4. Structures were searched with the learned potential PET-MAD, which also proposed the steps, and relaxed on r²SCAN+rVV10's forces at the k-point (¼, ¼, ¼). Values in r²SCAN, PBEsol and LDA are each relaxed again in that functional, on its own lattice, and HSE06's are single points on the r²SCAN+rVV10 structures. Energies, gaps and charges are taken on four k-points that include Γ, after a search for lower electronic states, which also tries spin in the main method, and in the others if the gap is narrow. A gap is between the last filled and the first empty level there, a defect's included. The smooth cutoff is centred at 570 eV, or 510 eV in HSE06. The cell's edges are free and its angles held, but for the monoclinic phase's own. The polar phase's long axis is a, its polar and spacer layers alternate along b, and its polar axis is c. Space groups are those of the pure oxides. Each phase was tested for a plateau by relaxing its atoms further, towards 0.001 eV/Å, and then its cell if they moved, and any fall of over 0.5 meV per formula unit was kept. The cations are in one fixed quasi-random arrangement. The 4f shell of Gd is held in the core. Coordinations are Hoppe's effective ones, with their weighted bond lengths. PET-MAD tried each compensating vacancy or guest anion on each site in turn, separately in each stress-free phase. The search for the tetragonal phase leans against forms in which Hf and Zr lose their eighth bond, and of two searches for a sevenfold phase, one that keeps it whole is preferred to one that half collapses. Two cells' levels are lined up by the mean electrostatic potential at their O atoms. There is no vibrational, surface or interface energy.", "known_errors": ["The checks against measurements give mean differences, for r²SCAN+rVV10 unless another method is named. Our marks were set beforehand. A value's is in brackets, and changes between compositions or stresses have to be within 50% of their size, with 80% going the right way.", "The polar phase's lattice constants, against measured ones of HfO2 with Ce, Y or Zr and of ZrO2: 0.6% off on 16 values (mark 1%). This met our marks.", "The HSE06 gap, against a film of Hf0.5Zr0.5O2: 6% too high on 1 value (mark 10%). This met our marks.", "The tetragonal phase's energy over the monoclinic's at 0 K, against the heats of that change in hot HfO2 and ZrO2: 28% too high on 2 values (mark 30%); the change is 98% off. This missed our marks.", "Whether the dopants with which one lab found a high remanent polarisation (Y, La, Sr, Ba, Nd, Sm and Er) favour polar over monoclinic HfO2, at 6.25%, more than those with a low one (Al, Ga, In, Mg, Co and Ni): 42 of 42 pairs go the right way. This met our marks. The order within either group wasn't tested.", "Which way HfO2's phases move with more Y, Sr, Ba, Mg or Ce, against experiment: 5 of 6 go the right way. This met our marks. The wrong one is Mg's.", "Other dopants weren't checked, nor the effects of vacancies or strain.", "VASP's r²SCAN+rVV10 differs by 6% on 23 energies (of 36 meV per formula unit on average).", "In undoped crystals, on 33 energies (of 47 meV per formula unit on average), the differences from the RPA are 6% for r²SCAN+rVV10, 33% for r²SCAN, 13% for PBEsol, 35% for LDA and 50% for HSE06.", "A doped cell's stress-free phases are searched twice, the second time harder. So a lower form may remain.", "Another quasi-random arrangement of the dopants changed 84 energies between phases by 24% on average, and 28 meV per formula unit at most."], "doubts": ["Some of these results are doubtful; see the notes after them."], "energy_over_the_polar_phase_meV_per_formula_unit": {"monoclinic (P2₁/c)": {"r²SCAN+rVV10": -28.9, "r²SCAN": -46.5, "PBEsol": -47.0, "LDA": -34.8, "HSE06": -57.0, "methods_agree_on_the_sign": "yes"}, "antipolar orthorhombic (Pbca)": {"r²SCAN+rVV10": -14.3, "r²SCAN": -11.8, "PBEsol": -11.8, "LDA": -12.5, "HSE06": -10.1, "methods_agree_on_the_sign": "yes"}, "tetragonal (P4₂/nmc)": {"r²SCAN+rVV10": 31.7, "r²SCAN": 32.4, "PBEsol": 29.1, "LDA": 22.8, "HSE06": 29.1, "methods_agree_on_the_sign": "yes"}, "non-polar orthorhombic (Pbcn)": {"r²SCAN+rVV10": 62.6, "r²SCAN": 29.3, "PBEsol": 61.0, "HSE06": 19.2, "methods_agree_on_the_sign": "yes among these, but there is no value in LDA"}}, "lowest_of_these": {"r²SCAN+rVV10": "monoclinic", "r²SCAN": "monoclinic", "PBEsol": "monoclinic", "LDA": "monoclinic", "HSE06": "monoclinic"}, "r²SCAN+rVV10_over_the_polar_phase_in_two_other_quasi_random_arrangements_searched_once_meV_per_formula_unit": [{"monoclinic": -22.0, "antipolar": -15.9, "Pbcn": 81.6}, {"monoclinic": -23.1, "antipolar": -8.8, "tetragonal": 44.7, "Pbcn": 70.6}], "changes": {"from": "HfO2, stress-free", "the monoclinic (P2₁/c) phase's energy over the polar phase's, in meV per formula unit": {"r²SCAN+rVV10": 15.3, "r²SCAN": 15.2, "PBEsol": 13.8, "LDA": 14.8, "HSE06": 12.3, "methods_agree_on_the_sign": "yes"}, "the antipolar orthorhombic (Pbca) phase's energy over the polar phase's, in meV per formula unit": {"r²SCAN+rVV10": 5.5, "r²SCAN": 4.2, "PBEsol": 4.9, "LDA": 6.1, "HSE06": 3.3, "methods_agree_on_the_sign": "yes"}, "the tetragonal (P4₂/nmc) phase's energy over the polar phase's, in meV per formula unit": {"r²SCAN+rVV10": -49.6, "r²SCAN": -50.3, "PBEsol": -46.2, "LDA": -45.5, "HSE06": -48.1, "methods_agree_on_the_sign": "yes"}, "the non-polar orthorhombic (Pbcn) phase's energy over the polar phase's, in meV per formula unit": {"r²SCAN+rVV10": -3.3, "r²SCAN": 8.9, "PBEsol": -1.6, "HSE06": 23.3, "methods_agree_on_the_sign": "no among these, but there is no value in LDA"}, "the polar phase's gap, in eV": {"r²SCAN+rVV10": -0.1, "r²SCAN": -0.09, "PBEsol": -0.07, "LDA": -0.08, "HSE06": -0.09, "methods_agree_on_the_sign": "yes"}, "the polar phase's last filled and first empty levels, in eV": {"HSE06": [-0.05, -0.14]}}, "phases": {"polar orthorhombic (Pca2₁)": {"search": "PET-MAD relaxed 251 starts, of which 251 kept this phase, and r²SCAN+rVV10 refined 17.", "r²SCAN+rVV10": {"a_b_c_A": [5.269, 5.074, 5.112], "volume_per_cation_site_A3": 34.17, "by_element": {"Gd": {"coordination": 6.9, "bond_A": 2.298, "bader_charge_e": 2.22}, "Hf": {"coordination": 6.7, "bond_A": 2.132, "bader_charge_e": 2.73}, "O": {"coordination": 3.4, "bond_A": 2.14, "bader_charge_e": -1.37}, "F": {"coordination": 2.8, "bond_A": 2.22, "bader_charge_e": -0.82}}, "mean_anion_shifts_from_fluorite_A": {"tetragonal_along_a": 0.338, "polar_along_c": 0.279, "antipolar_along_c": 0.282}, "rms_shift_from_the_pure_phase_A": 0.12}, "r²SCAN": {"a_b_c_A": [5.284, 5.087, 5.128]}, "PBEsol": {"a_b_c_A": [5.265, 5.073, 5.109]}, "LDA": {"a_b_c_A": [5.216, 5.031, 5.064]}, "gap_eV": {"r²SCAN+rVV10": 4.88, "r²SCAN": 4.89, "PBEsol": 4.31, "LDA": 4.29, "HSE06": 6.05}, "lowest_sites_found": [{"what": "F", "bonded_sites": ["Gd", "Hf", "Hf"], "nearest_dopant_A": 2.1}, {"what": "F", "bonded_sites": ["Gd", "Hf", "Hf"], "nearest_dopant_A": 2.0}, {"what": "F", "bonded_sites": ["Gd", "Hf", "Hf"], "nearest_dopant_A": 2.1}, {"what": "F", "bonded_sites": ["Hf", "Hf", "Hf"], "nearest_dopant_A": 4.4}]}, "monoclinic (P2₁/c)": {"search": "PET-MAD relaxed 251 starts, of which 251 kept this phase, and r²SCAN+rVV10 refined 16.", "r²SCAN+rVV10": {"a_b_c_A": [5.317, 5.165, 5.217], "angles_deg": [90.0, 90.0, 99.1], "volume_per_cation_site_A3": 35.37, "by_element": {"Gd": {"coordination": 6.8, "bond_A": 2.278, "bader_charge_e": 2.21}, "Hf": {"coordination": 6.7, "bond_A": 2.129, "bader_charge_e": 2.72}, "O": {"coordination": 3.4, "bond_A": 2.139, "bader_charge_e": -1.36}, "F": {"coordination": 2.8, "bond_A": 2.209, "bader_charge_e": -0.81}}}, "r²SCAN": {"a_b_c_A": [5.352, 5.189, 5.215], "angles_deg": [90.0, 90.0, 99.3]}, "PBEsol": {"a_b_c_A": [5.325, 5.171, 5.208], "angles_deg": [90.0, 90.0, 99.5]}, "LDA": {"a_b_c_A": [5.268, 5.122, 5.171], "angles_deg": [90.0, 90.0, 99.4]}, "gap_eV": {"r²SCAN+rVV10": 4.68, "r²SCAN": 4.71, "PBEsol": 4.1, "LDA": 4.07, "HSE06": 5.81}, "last_filled_and_first_empty_levels'_shifts_from_the_polar_phase_eV": {"HSE06": [0.02, -0.22]}, "lowest_sites_found": [{"what": "F", "bonded_sites": ["Gd", "Hf", "Hf"], "nearest_dopant_A": 2.0}, {"what": "F", "bonded_sites": ["Gd", "Hf", "Hf"], "nearest_dopant_A": 2.1}, {"what": "F", "bonded_sites": ["Gd", "Hf", "Hf"], "nearest_dopant_A": 2.0}, {"what": "F", "bonded_sites": ["Gd", "Hf", "Hf"], "nearest_dopant_A": 2.0}]}, "antipolar orthorhombic (Pbca)": {"search": "PET-MAD relaxed 251 starts, of which 251 kept this phase, and r²SCAN+rVV10 refined 18.", "r²SCAN+rVV10": {"a_b_c_A": [5.258, 5.057, 5.116], "volume_per_cation_site_A3": 34.01, "by_element": {"Gd": {"coordination": 6.9, "bond_A": 2.296, "bader_charge_e": 2.22}, "Hf": {"coordination": 6.8, "bond_A": 2.134, "bader_charge_e": 2.73}, "O": {"coordination": 3.4, "bond_A": 2.141, "bader_charge_e": -1.37}, "F": {"coordination": 2.8, "bond_A": 2.231, "bader_charge_e": -0.82}}}, "r²SCAN": {"a_b_c_A": [5.269, 5.072, 5.132]}, "PBEsol": {"a_b_c_A": [5.254, 5.056, 5.113]}, "LDA": {"a_b_c_A": [5.21, 5.012, 5.067]}, "gap_eV": {"r²SCAN+rVV10": 4.84, "r²SCAN": 4.84, "PBEsol": 4.26, "LDA": 4.25, "HSE06": 6.0}, "last_filled_and_first_empty_levels'_shifts_from_the_polar_phase_eV": {"HSE06": [-0.06, -0.1]}, "lowest_sites_found": [{"what": "F", "bonded_sites": ["Gd", "Hf", "Hf"], "nearest_dopant_A": 2.1}, {"what": "F", "bonded_sites": ["Gd", "Hf", "Hf"], "nearest_dopant_A": 2.0}, {"what": "F", "bonded_sites": ["Hf", "Hf", "Hf"], "nearest_dopant_A": 3.5}, {"what": "F", "bonded_sites": ["Gd", "Hf", "Hf"], "nearest_dopant_A": 2.1}]}, "tetragonal (P4₂/nmc)": {"search": "PET-MAD relaxed 307 starts, of which 300 kept this phase, and r²SCAN+rVV10 refined 18.", "r²SCAN+rVV10": {"a_b_c_A": [5.205, 5.128, 5.111], "volume_per_cation_site_A3": 34.1, "by_element": {"Gd": {"coordination": 7.5, "bond_A": 2.329, "bader_charge_e": 2.23}, "Hf": {"coordination": 6.6, "bond_A": 2.133, "bader_charge_e": 2.74}, "O": {"coordination": 3.3, "bond_A": 2.147, "bader_charge_e": -1.37}, "F": {"coordination": 3.0, "bond_A": 2.237, "bader_charge_e": -0.82}}, "rms_shift_from_the_pure_phase_A": 0.28, "share_of_Hf_and_Zr_with_eight_bonds_of_those_that_vacancies_allow": 0.43}, "r²SCAN": {"a_b_c_A": [5.229, 5.141, 5.123]}, "PBEsol": {"a_b_c_A": [5.198, 5.124, 5.107]}, "LDA": {"a_b_c_A": [5.138, 5.08, 5.065]}, "gap_eV": {"r²SCAN+rVV10": 4.98, "r²SCAN": 4.97, "PBEsol": 4.43, "LDA": 4.38, "HSE06": 6.17}, "last_filled_and_first_empty_levels'_shifts_from_the_polar_phase_eV": {"HSE06": [-0.12, 0.01]}, "lowest_sites_found": [{"what": "F", "bonded_sites": ["Gd", "Hf", "Hf", "Hf"], "nearest_dopant_A": 2.1}, {"what": "F", "bonded_sites": ["Gd", "Gd", "Hf", "Hf"], "nearest_dopant_A": 2.1}, {"what": "F", "bonded_sites": ["Hf", "Hf", "Hf", "Hf"], "nearest_dopant_A": 4.3}, {"what": "F", "bonded_sites": ["Gd", "Hf", "Hf", "Hf"], "nearest_dopant_A": 2.1}]}, "non-polar orthorhombic (Pbcn)": {"search": "PET-MAD relaxed 251 starts, of which 251 kept this phase, and r²SCAN+rVV10 refined 18.", "r²SCAN+rVV10": {"a_b_c_A": [5.569, 5.025, 5.192], "volume_per_cation_site_A3": 36.33, "by_element": {"Gd": {"coordination": 6.7, "bond_A": 2.303, "bader_charge_e": 2.25}, "Hf": {"coordination": 5.8, "bond_A": 2.085, "bader_charge_e": 2.73}, "O": {"coordination": 2.9, "bond_A": 2.095, "bader_charge_e": -1.37}, "F": {"coordination": 3.1, "bond_A": 2.229, "bader_charge_e": -0.82}}}, "r²SCAN": {"a_b_c_A": [5.685, 4.997, 5.243]}, "PBEsol": {"a_b_c_A": [5.587, 5.018, 5.192]}, "gap_eV": {"r²SCAN+rVV10": 5.35, "r²SCAN": 5.37, "PBEsol": 4.77, "HSE06": 6.51}, "last_filled_and_first_empty_levels'_shifts_from_the_polar_phase_eV": {"HSE06": [-0.21, 0.25]}, "lowest_sites_found": [{"what": "F", "bonded_sites": ["Gd", "Gd", "Hf"], "nearest_dopant_A": 2.0}, {"what": "F", "bonded_sites": ["Gd", "Hf", "Hf"], "nearest_dopant_A": 2.0}, {"what": "F", "bonded_sites": ["Gd", "Hf", "Hf"], "nearest_dopant_A": 2.0}, {"what": "F", "bonded_sites": ["Gd", "Hf", "Hf"], "nearest_dopant_A": 2.0}]}}, "r²SCAN+rVV10_structure_of_the_polar_phase": {"cell_A": [[10.538, 0.0, 0.0], [0.0, 10.148, 0.0], [0.0, 0.0, 10.225]], "fractional_positions": {"Gd": "0.0044 0.0052 0.0078; 0.2338 0.5078 0.2563; 0.5074 0.5060 0.5060; 0.4964 0.7448 0.7567", "Hf": "0.0138 0.0080 0.4998; 0.9920 0.2391 0.2554; 0.9798 0.2465 0.7503; 0.0173 0.5074 0.9979; 0.0131 0.5103 0.5045; 0.9825 0.7404 0.2505; 0.9835 0.7412 0.7489; 0.2363 0.0062 0.2542; 0.2260 0.0295 0.7387; 0.2637 0.2327 0.9889; 0.2685 0.2435 0.4960; 0.2336 0.5131 0.7484; 0.2738 0.7262 0.0063; 0.2610 0.7400 0.4963; 0.5176 0.0049 0.0011; 0.5185 0.0117 0.4964; 0.4914 0.2337 0.2470; 0.4847 0.2419 0.7514; 0.5197 0.5028 0.9990; 0.4838 0.7459 0.2528; 0.7366 0.0089 0.2507; 0.7316 0.0116 0.7433; 0.7623 0.2361 0.9927; 0.7688 0.2446 0.4971; 0.7255 0.5226 0.2556; 0.7372 0.5080 0.7514; 0.7688 0.7357 0.9970; 0.7665 0.7434 0.5017", "O": "0.1437 0.1463 0.1292; 0.1194 0.1462 0.3761; 0.1276 0.1549 0.6215; 0.1215 0.1456 0.8681; 0.0550 0.4032 0.1729; 0.1753 0.4097 0.4486; 0.0645 0.4156 0.6887; 0.1837 0.4072 0.9329; 0.1234 0.6520 0.1214; 0.1103 0.6505 0.3814; 0.1290 0.6499 0.6259; 0.1236 0.6457 0.8736; 0.0697 0.9107 0.2021; 0.1866 0.9183 0.4429; 0.0685 0.9152 0.6848; 0.3867 0.1068 0.1205; 0.3706 0.1044 0.3705; 0.3777 0.1082 0.6200; 0.3638 0.1001 0.8689; 0.4132 0.3415 0.3986; 0.3236 0.3454 0.6724; 0.4331 0.3327 0.9327; 0.3903 0.6087 0.1236; 0.3655 0.6256 0.3753; 0.3643 0.6188 0.6302; 0.3683 0.5942 0.8825; 0.3148 0.8391 0.1836; 0.4325 0.8467 0.4361; 0.4237 0.8430 0.9459; 0.6372 0.1425 0.1223; 0.6192 0.1462 0.3708; 0.6323 0.1574 0.6213; 0.6142 0.1414 0.8741; 0.5657 0.4077 0.1778; 0.6855 0.4036 0.4185; 0.5696 0.4102 0.7024; 0.6867 0.4052 0.9355; 0.6305 0.6486 0.1276; 0.6226 0.6552 0.3725; 0.6470 0.6413 0.6270; 0.6287 0.6339 0.8843; 0.5682 0.9141 0.1826; 0.6855 0.9139 0.4285; 0.5666 0.9288 0.6721; 0.6785 0.9023 0.9212; 0.8771 0.1256 0.1330; 0.8688 0.1063 0.3764; 0.8832 0.1073 0.6241; 0.8576 0.1112 0.8687; 0.9333 0.3431 0.4244; 0.8205 0.3442 0.6727; 0.9319 0.3369 0.9310; 0.8773 0.6029 0.1258; 0.8652 0.6083 0.3759; 0.8850 0.6091 0.6258; 0.8731 0.5968 0.8737; 0.8234 0.8493 0.1693; 0.9324 0.8424 0.4307; 0.8183 0.8446 0.6780; 0.9309 0.8249 0.9236", "F": "0.1886 0.9023 0.9220; 0.3205 0.3318 0.1626; 0.3093 0.8535 0.6816; 0.8103 0.3481 0.1808"}}, "notes_on_the_results": {"doubts": ["The cell that is listed as tetragonal is so only on average. It has distorted with the cell's own period, and only 43% of the Hf and Zr that could have eight bonds keep them. An undistorted tetragonal phase would lie higher.", "In LDA, the Pbcn phase relaxed to a structure nearer to the polar phase. It ended 0.10 Å rms from the pure polar phase, with 0 atoms over 0.7 Å from its sites, and 5% of the way to another variant of it."]}, "run_times": ["one phase's search with PET-MAD, and its r²SCAN+rVV10 relaxations in our DFT code, 20 runs (96 atoms): 1,132 to 7,441 s each on 8 vCPUs (AMD EPYC, AMD EPYC 9755, Intel Xeon, Intel Xeon 6975P-C).", "tighter r²SCAN+rVV10 relaxations of the phases in our DFT code, 15 runs (96 atoms): 69 to 315 s each on 8 vCPUs (AMD EPYC 9755, Intel Xeon 6975P-C, Intel Xeon Platinum 8488C).", "r²SCAN+rVV10 single points in our DFT code, with a search for lower electronic states and Bader charges (96 atoms): 2,299 s on 8 vCPUs (AMD EPYC 9755).", "the phases, bands and saddle relaxed again in r²SCAN, in our DFT code, with steps from PET-MAD (96 atoms): 2,651 s on 8 vCPUs (AMD EPYC 9755).", "tighter r²SCAN relaxations of the phases in our DFT code (96 atoms): 471 s on 8 vCPUs (AMD EPYC 9755).", "r²SCAN single points in our DFT code, with a search for lower electronic states (96 atoms): 1,205 s on 8 vCPUs (AMD EPYC 9755).", "the phases, bands and saddle relaxed again in PBEsol, in our DFT code, with steps from PET-MAD (96 atoms): 1,793 s on 8 vCPUs (AMD EPYC 9755).", "tighter PBEsol relaxations of the phases in our DFT code (96 atoms): 255 s on 8 vCPUs (AMD EPYC 9755).", "PBEsol single points in our DFT code, with a search for lower electronic states (96 atoms): 711 s on 8 vCPUs (AMD EPYC 9755).", "the phases, bands and saddle relaxed again in LDA, in our DFT code, with steps from PET-MAD (96 atoms): 2,156 s on 8 vCPUs (AMD EPYC 9755).", "tighter LDA relaxations of the phases in our DFT code (96 atoms): 205 s on 8 vCPUs (AMD EPYC 9755).", "LDA single points in our DFT code, with a search for lower electronic states (96 atoms): 561 s on 8 vCPUs (AMD EPYC 9755).", "HSE06 single points in our DFT code, with a search for lower electronic states, 3 runs (96 atoms): 16 to 96 s each on one H100.", "r²SCAN+rVV10 single points in our DFT code, with a search for lower electronic states, 3 runs (96 atoms): 230 to 449 s each on 8 vCPUs (AMD EPYC 9755)."]}